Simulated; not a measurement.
{"what": "The passage of one Sb atom through monolayer h-BN with a four-atom hole (one N and its three neighbours) whose 6 rim atoms are replaced by O.", "series": ["Metals through monolayer h-BN with a four-atom hole (one N and its three neighbours) whose 6 rim atoms are replaced by O (the metal changes)", "Sb through openings in monolayer h-BN (the opening changes)"], "method": "Plane-wave PAW DFT in our DFT code, with a smooth cutoff about 540 eV, Gaussian smearing of 0.01 eV, a dipole correction and a search for lower electronic states at each minimum and top. Structures, and every value that names no other method, are from r²SCAN+rVV10 on Γ alone, at its own lattice constant. The values of HSE06+rVV10, rev-vdW-DF2, RPBE are single points at those structures, and not their own minima or saddles. HSE06's rVV10 has our DFT code's own fitted damping. RPBE has no dispersion. The periodic cell is neutral, with one guest, and the sheet free-standing, with no substrate, metal film or field. Energies are static, with no zero-point or thermal terms, and with collinear spin and no spin–orbit coupling.", "search": "The learned potential PET-MAD-S 1.6 proposed the structures: it dropped the atom on up to ten spots of each face (or of one, where they're alike) and put it at 16 random places in the sheet, all within 3.1 Å of the defect's middle, and relaxed 2 ways through, of which 1 had its minima relaxed in DFT. The minima and tops given here were then relaxed in r²SCAN+rVV10, with every atom free and the cell fixed, the tops by a climbing elastic band. The atom was also dropped into the widest channel in r²SCAN+rVV10 itself. The path is the lowest over all those hops, which may be joined through copies by symmetry. Hops that looked far lower than the highest weren't climbed. No path was tried on which the atom stays behind in place of one of the sheet's, so a lower route may exist.", "lab_check": "The barriers are unchecked, as we found no measured one for a metal's passage through a known opening. Against related measurements, mostly on supported sheets or bulk crystals, r²SCAN+rVV10 missed two of our marks. Taking a top under the free atom's energy plus 0.3 eV as passable, it gave 4 of 5 reported outcomes (3 of them inferred with DFT's help), but not the only one that was blocked, Au at bilayer silica. For K on graphene it gave a binding 46% (0.46 eV) stronger, and a height just over 7% lower, than those on graphite, against marks of 25% and 7%. It met our marks on 6 bond lengths in graphene's holes (1.2% off on average; 4 are EXAFS fits of N-doped carbon powders) and on adatoms' sites and magnetism (5 of 6 right, but not Co's site).", "known_errors": "The search can miss a lower path or minimum. A second one, with other random starts and twice the effort, moved 5 of 58 random cases' barriers by over 0.1 eV: one down by 0.4 eV (53%), and four up by 8 to 14%. Another learned potential led DFT to a barrier over 0.1 eV lower in 2 of 27 (by 4 to 5%), and to such a deeper minimum in 1 of 28 (by 7% of its binding). Cells about twice as large moved 10 barriers by 0.05 eV on average (1.5% of their mean, but 45% of the smallest), and their binding energies by up to 7%, though the cases that depend most on the k-mesh weren't among them. In 4 cases VASP, on the same structures, differed by up to 0.02 eV in the barrier (at most 8%) and up to 0.13 eV in the binding energy (29% of that one).", "definitions": "A minimum counts if the guest has pulled none of the sheet's atoms from its place and lies within 3.9 Å of the defect's axis, or else only where no other was found. A landing is the lowest such one that an atom dropped from that side relaxed into, which can lie within the sheet, or at which the proposed paths stopped at over 0.5 Å from the middle on that side, if the way from there has the same top. A barrier is the path's top over that landing, so it leaves out the energy to get away again afterwards. The binding energy is the free atom's and the empty sheet's, less that of the deepest minimum that counts, which needn't lie on the path. A height is over the sheet's middle plane, as that lies about the atom. The solid metal is rhombohedral Sb.", "empty_sheet": {"cell": "B33O6N29", "unstrained_lattice_constant_A": 2.499, "faces_are_alike": true, "widest_straight_channel_radius_to_the_nuclei_A": 2.56, "buckling_A": 0.01, "cell_moment_muB": {"r²SCAN+rVV10": 0.0, "HSE06+rVV10": 0.0, "rev-vdW-DF2": 0.0, "RPBE": 0.0}, "highest_filled_and_lowest_empty_level_from_the_upper_vacuum_eV": {"r²SCAN+rVV10": [-6.24, -0.85], "HSE06+rVV10": [-6.8, -1.04]}, "about": "This is the lowest form that was found from starts near the plain cut. One whose atoms have hopped to other sites could be lower.", "largest_move_as_the_opening_relaxed_A": 0.1}, "free_atom_moment_muB": {"r²SCAN+rVV10": 3.0, "HSE06+rVV10": 3.0, "rev-vdW-DF2": 3.0, "RPBE": 3.0}, "outcome": "In r²SCAN+rVV10 the cell's moment is 3 μB at the upper landing and 1 at the top, so the barrier assumes that the spin changes freely on the way.", "energies": {"barrier_from_above_eV": {"r²SCAN+rVV10": 2.47, "HSE06+rVV10": 2.41, "rev-vdW-DF2": 2.18, "RPBE": 2.84}, "binding_energy_eV": {"r²SCAN+rVV10": 0.21, "HSE06+rVV10": 0.21, "rev-vdW-DF2": 0.21, "RPBE": -0.12}, "top_over_the_free_atom_eV": {"r²SCAN+rVV10": 2.26, "HSE06+rVV10": 2.19, "rev-vdW-DF2": 1.97, "RPBE": 2.96}, "deepest_minimum_over_the_solid_metal_eV": {"r²SCAN+rVV10": 2.58}, "top_over_the_solid_metal_eV": {"r²SCAN+rVV10": 5.05}, "deepest_minimum_over_an_adatom_on_the_perfect_sheet_eV": {"r²SCAN+rVV10": -0.05, "HSE06+rVV10": -0.04, "rev-vdW-DF2": -0.04, "RPBE": 0.01}, "top_over_an_adatom_on_the_perfect_sheet_eV": {"r²SCAN+rVV10": 2.42, "HSE06+rVV10": 2.37, "rev-vdW-DF2": 2.14, "RPBE": 2.84}}, "agreement": {"barrier_from_above": "The 4 functionals span 0.66 eV (27% of r²SCAN+rVV10's value), and agree on the sign.", "binding_energy": "The 4 functionals span 0.33 eV (157% of r²SCAN+rVV10's value), and differ in sign.", "top_over_the_free_atom": "The 4 functionals span 0.99 eV (44% of r²SCAN+rVV10's value), and agree on the sign."}, "rates": {"about": "log₁₀ of the passages a second of an atom at the upper landing, by Arrhenius's law with an assumed, and not calculated, attempt frequency of 10¹³ per second. It leaves out getting away on the far side, and the atom's leaving by easier ways.", "at_100_C": {"r²SCAN+rVV10": -20.4, "HSE06+rVV10": -19.5, "rev-vdW-DF2": -16.4, "RPBE": -25.4, "spread_in_decades": 8.9}, "at_400_C": {"r²SCAN+rVV10": -5.5, "HSE06+rVV10": -5.0, "rev-vdW-DF2": -3.3, "RPBE": -8.3, "spread_in_decades": 4.9}}, "landing_from_above": {"height_A": 2.68, "nearest_neighbours_A": {"O": [3.65, 3.66, 3.7, 3.71, 3.77, 3.77], "B": [3.9, 4.0, 4.01]}, "guest_hirshfeld_moment_muB": 2.82, "guest_bader_charge_e": 0.04, "largest_move_of_a_sheet_atom_A": 0.03, "cell_moment_muB": {"r²SCAN+rVV10": 3.0, "HSE06+rVV10": 3.0, "rev-vdW-DF2": 3.0, "RPBE": 3.0}, "highest_filled_and_lowest_empty_level_from_the_upper_vacuum_eV": {"r²SCAN+rVV10": [-5.06, -2.6], "HSE06+rVV10": [-5.37, -2.57]}}, "top_of_the_path": {"height_A": -0.0, "nearest_neighbours_A": {"O": [2.61, 2.61, 2.64, 2.64, 2.79, 2.79], "B": [2.99, 2.99, 3.04]}, "guest_hirshfeld_moment_muB": 0.65, "guest_bader_charge_e": 0.11, "largest_move_of_a_sheet_atom_A": 0.76, "cell_moment_muB": {"r²SCAN+rVV10": 1.0, "HSE06+rVV10": 1.0, "rev-vdW-DF2": 1.0, "RPBE": 1.0}, "highest_filled_and_lowest_empty_level_from_the_upper_vacuum_eV": {"r²SCAN+rVV10": [-1.9, -1.15], "HSE06+rVV10": [-2.22, -1.25]}, "energy_of_bending_the_sheet_alone_eV": 0.52}, "path": {"about": "From above to below, in r²SCAN+rVV10. Energies count from the landing from above, and the images' include the smearing's entropy.", "steps": [{"minimum_eV": 0.0, "height_A": 2.68, "nearest_neighbours_A": {"O": [3.65, 3.66, 3.7, 3.71, 3.77, 3.77], "B": [3.9, 4.0, 4.01]}}, {"hop": "climbed", "top_eV": 2.47, "images_height_A": [2.68, 2.46, 1.94, 0.88, -0.0, -1.03, -1.99, -2.7, -2.68], "images_eV": [0.0, 0.08, 0.36, 1.9, 2.47, 1.58, 0.33, 0.0, 0.0], "images_cell_moment_muB": [3.0, 3.0, 3.0, 3.0, 1.0, 3.0, 3.0, 3.0, 3.0]}, {"minimum_eV": 0.0, "height_A": -2.68, "nearest_neighbours_A": {"O": [3.65, 3.66, 3.7, 3.71, 3.77, 3.77], "B": [3.9, 4.0, 4.01]}}], "crosses_this_far_from_the_axis_A": 0.1}, "structures": {"about": "Cartesian positions in Å, from r²SCAN+rVV10, of the guest and of 24 of the sheet's atoms about its way.", "cell": [[14.996, 0.0, 0.0], [-7.498, 12.987, 0.0], [0.0, 0.0, 14.0]], "empty": ["B -2.44 2.88 0.00", "O -1.20 2.26 0.00", "N -2.49 4.33 0.00", "B 1.28 -3.55 0.00", "O 1.35 -2.17 0.00", "O 2.56 -0.09 0.00", "B 0.00 2.93 0.00", "O 1.20 2.26 0.00", "N 0.00 4.36 0.00", "B 2.53 -1.46 0.00", "N 3.78 -2.18 0.00", "B 3.71 0.67 0.00", "B 2.44 2.88 0.00", "N 3.68 2.13 0.00", "N 2.49 4.33 0.00", "N -4.99 -0.01 0.00", "N -3.78 -2.18 0.00", "B -3.71 0.67 0.00", "O -2.56 -0.09 0.00", "N -3.68 2.13 0.00", "B -1.28 -3.55 0.00", "N 0.00 -4.25 0.00", "B -2.53 -1.46 0.00", "O -1.35 -2.17 0.00"], "landing_from_above": ["Sb 0.01 0.10 2.66", "B -2.44 2.88 -0.01", "O -1.20 2.26 -0.04", "N -2.49 4.33 0.00", "B 1.28 -3.55 -0.01", "O 1.35 -2.17 -0.02", "O 2.55 -0.09 -0.02", "B 0.00 2.93 -0.02", "O 1.20 2.26 -0.03", "N 0.00 4.36 0.00", "B 2.53 -1.46 -0.01", "N 3.78 -2.18 0.00", "B 3.71 0.67 -0.01", "B 2.44 2.88 -0.02", "N 3.68 2.13 -0.01", "N 2.49 4.33 0.00", "N -4.99 -0.01 0.00", "N -3.78 -2.18 0.00", "B -3.71 0.67 -0.01", "O -2.55 -0.09 -0.01", "N -3.68 2.13 -0.01", "B -1.28 -3.55 -0.01", "N 0.00 -4.25 -0.01", "B -2.53 -1.46 -0.01", "O -1.35 -2.17 -0.02"], "top_of_the_path": ["Sb -0.05 0.03 -0.01", "B -2.45 2.90 -0.17", "O -1.22 2.32 -0.48", "N -2.49 4.33 -0.07", "B 1.27 -3.56 0.21", "O 1.39 -2.18 0.14", "O 2.58 -0.12 -0.15", "B 0.01 2.98 -0.46", "O 1.23 2.39 -0.75", "N 0.00 4.38 -0.19", "B 2.58 -1.49 0.00", "N 3.80 -2.20 0.00", "B 3.72 0.68 -0.21", "B 2.46 2.93 -0.42", "N 3.68 2.13 -0.31", "N 2.50 4.35 -0.20", "N -5.00 -0.01 0.07", "N -3.79 -2.19 0.20", "B -3.73 0.67 0.17", "O -2.61 -0.10 0.47", "N -3.67 2.12 0.00", "B -1.31 -3.59 0.42", "N -0.01 -4.26 0.30", "B -2.58 -1.50 0.46", "O -1.45 -2.26 0.74"]}, "run_times": ["relaxation with r²SCAN+rVV10 in our DFT code (2 atoms): 4 s on 8 vCPUs (AMD EPYC).", "starting structures, relaxed by the learned potential PET-MAD-S 1.6 (68 atoms): 58 s on 4 vCPUs (AMD EPYC).", "r²SCAN+rVV10 relaxations in our DFT code, with searches for lower electronic states, 10 runs (68 to 69 atoms): 30 to 1,703 s each on 16 vCPUs (AMD EPYC, Intel Xeon).", "a search for resting places and paths, by the learned potential PET-MAD-S 1.6 (69 atoms): 642 s on 8 vCPUs (AMD EPYC).", "r²SCAN+rVV10 climbing elastic band in our DFT code, with a search for lower electronic states at its top (69 atoms): 2,365 s on 16 vCPUs (Intel Xeon).", "single points in our DFT code, with searches for lower electronic states, by r²SCAN+rVV10, rev-vdW-DF2, RPBE, 4 runs (1 to 69 atoms): 61 to 264 s each on 16 vCPUs (AMD EPYC).", "HSE06+rVV10 single point in our DFT code, started from r²SCAN+rVV10's, with searches for lower electronic states, 3 runs (68 to 69 atoms): 18 to 37 s each on one H100.", "single points in our DFT code, with searches for lower electronic states, by r²SCAN+rVV10 (68 atoms): 33 s on 16 vCPUs (Intel Xeon).", "HSE06+rVV10 single point in our DFT code, started from r²SCAN+rVV10's, with searches for lower electronic states (1 atoms): 12 s on one H200.", "r²SCAN+rVV10 relaxation of the solid metal in our DFT code (2 atoms): 28 s on 8 vCPUs (AMD EPYC)."]}